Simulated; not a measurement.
{"formula": "La2CuGa", "space_group": "Pmmn", "property": "optical response and colour of a metal", "method": {"name": "r²SCAN", "program": "dft", "known_error": "In our tests on 21 metals, its reflectance near 633 nm missed the measured one by 4 percentage points in the median, but by 19 to 28 in copper, TiN and AuAl₂, and in an earlier test by 38 in VN."}, "notes": ["The spectrum is that of independent particles, without local fields or spin–orbit coupling. The free electrons' damping isn't calculated, but taken as 0.1 eV. The transitions between bands are smeared by 0.1 eV, and their lifetimes, which would smooth peaks and dips, are left out.", "A reflectance is a flat surface's at normal incidence, and the colour is that of its mirror reflection in daylight. They and ε are means over polarisations. The film is free-standing and has that mean ε, and the sunlight is AM1.5G. The sphere is far smaller than the wavelength, and a value for a range is a mean over photon energy.", "r²SCAN puts the filled d bands of Cu too high, so any transitions from them begin too low, in a true metal by some tenths of an eV. r²SCAN misplaces the f levels of La, so the transitions from or to them are unreliable.", "The lowest plasmon is taken as the first energy at which ε₁ rises through zero with an ε₂ under 2, or under 5 if that zero is sharp. The strongest peak of energy loss can lie far higher. Over 8 eV ε₁ often grazes zero, so the plasmon can be many eV wide, and another zero could have counted. Its energy hasn't been tested against measurement."], "caution": "The crystal's structure or ground state is in some doubt; see the notes after the results.", "values": {"unscreened_plasma_energy_of_free_electrons_eV": 2.31, "least_unscreened_plasma_energy_over_polarisations_eV": 2.16, "polarisation_of_plasmon_and_onset": "along b", "lowest_plasmon_eV": 11.77, "interband_onset_eV": null, "reflectance_percent": {"450 nm": 56, "550 nm": 58, "633 nm": 64, "650 nm": 64}, "permittivity_at_633_nm": {"ε1": -7.9, "ε2": 24}, "interband_ε2": {"0.5 eV": 49, "0.75 eV": 48, "1 eV": 42, "1.25 eV": 39, "1.5 eV": 38, "2 eV": 23, "3 eV": 13, "5 eV": 7.6}, "plasmonic_quality_−ε1/ε2_at_633_nm": 0.33, "colour_CIELAB": {"L*": 81, "a*": 3, "b*": 3, "C*": 4}, "sunlight_absorbed_by_an_opaque_piece_percent": 39, "daylight_through_a_10_nm_film_percent": 23, "width_of_hyperbolic_range_eV": 0.0, "absorption_of_a_small_sphere_in_water_um2_per_um3": {"400 to 700 nm": 16, "700 to 1350 nm": 3.7}, "mean_interband_ε2_from_800_to_2500_nm": 43}, "structure": {"origin_choice": 2, "cell": {"a": 4.725, "b": 7.572, "c": 5.557}, "sites": [["La", "4e", 0.25, 0.5179, 0.2092], ["Cu", "2a", 0.25, 0.25, 0.6093], ["Ga", "2b", 0.25, 0.75, 0.6819]], "relaxed_in": "r²SCAN", "starting_structure": "a calculated one from the Alexandria database"}, "ground_state": {"method": "r²SCAN", "program": "dft", "energy_above_hull_meV_per_atom": 42, "magnetic_order": "none"}, "notes_on_the_results": {"notes": ["The free electrons' plasma energy is 2.31 eV (2.2 along a, 2.5 along b and 2.3 along c). The plasmon is given for light polarised along b, where the crystal conducts best. That polarisation's ε₁ first rises through zero at 0.35 eV, but with an ε₂ of 58 that is too damped to count as a plasmon. The lowest zero that is sharp, or has little loss, is the plasmon at 11.77 eV.", "For light polarised along b, the ε₂ of the transitions between bands is already over 1 at 0.3 eV, the lowest energy that is looked at, so no onset is given. A clear window, in which it stays under 1 just above the plasmon, is looked for only where the plasmon lies under 5 eV.", "At 633 nm, depending on the polarisation, it reflects 62% along a, 67% along b and 62% along c, a contrast of 5 points.", "The absorption of a small sphere of it in water has no strong, clear peak between 0.5 and 5 eV, but rises to 66 μm² per μm³ by 5 eV. The sphere's plasmon needs ε₁ near −3.5 and a small ε₂.", "From 1.44 eV to 1.75 eV, ε₁ is negative for one polarisation and positive for another. But to count as hyperbolic it has to be larger in size than ε₂ in both, and no such range is 0.05 eV wide. Within that stretch it comes nearest at 1.51 eV, where ε is 4.1 + 32i along a, −5.8 + 43i along b and −2.9 + 37i along c.", "The remaining notes are on the crystal's structure and ground state.", "Learned potentials relaxed some other structures of this formula and put them higher, and DFT didn't calculate them, so one may still be lower."]}, "run_times": {"this_property": ["r²SCAN single point with independent-particle optics (8 atoms, 320 k-points, 160-point k-mesh for the optics, 159 bands, k·p interpolation between the k-points): 2.3 min on 4 vCPUs (AMD EPYC)."]}}